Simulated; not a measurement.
{"formula": "YRh4Ge6", "space_group": "I-42m", "property": "Bader charges", "method": {"name": "r²SCAN, with Bader's analysis of the density", "program": "our DFT code", "known_error": "In our tests on over 100 crystals, our DFT code's and VASP's mean charges of an element differed by 0.01 e in the median, and by about 0.3 e at most, in perchlorates, where our DFT code's match a calculation with all the electrons."}, "notes": ["A Bader charge is not an oxidation state: in a salt it's usually smaller, and in an alloy it also counts how the atoms share the space.", "Our own script averages the atoms' charges, and gives any maximum of the density on a bond between two like atoms of a non-metal or metalloid to those atoms.", "Electrons between the atoms, as in an electride, count as an atom's unless the density has a maximum there."], "structure": {"cell": {"a": 6.549, "c": 8.954}, "sites": [["Y", "2a", 0, 0, 0], ["Rh", "8i", 0.1828, 0.1828, 0.412], ["Ge", "4c", 0, 0.5, 0], ["Ge", "8i", 0.1709, 0.1709, 0.6946]], "relaxed_in": "r²SCAN", "starting_structure": "a calculated one from the Alexandria database"}, "values": {"mean_charges_e": {"Y": 1.82, "Rh": -0.72, "Ge": 0.18}, "mean_basin_volumes_Å3": {"Y": 15.4, "Rh": 18.1, "Ge": 17.4}}, "ground_state": {"method": "r²SCAN", "program": "our DFT code", "energy_above_hull_meV_per_atom": 33, "magnetic_order": "none"}, "run_times": {"this_property": ["Our DFT code, r²SCAN single point with Bader charges (11 atoms, 8×8×8 k-mesh): 45 s on 4 vCPUs (AMD EPYC)."]}}